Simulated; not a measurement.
{"formula": "K2AgCuF6", "space_group": "Fm-3m", "property": "band gap and magnetic moments under pressure", "method": {"name": "r²SCAN, from cells of slightly less and more volume with the shape and atoms relaxed, at 0 K", "program": "dft", "known_error": "In our tests of r²SCAN on nine mostly stiff crystals without moments, the gap's dE/d ln V was on average 1.0 eV from the measured one and its dE/dP 7 meV per GPa, though a soft crystal's error per GPa can be many times that, and those tests say nothing of a magnet's slopes."}, "notes": ["The remaining notes are on the crystal's structure and ground state.", "A non-collinear magnetic order, of which none was calculated, may be lower.", "r²SCAN can choose the wrong magnetic order, or give one to a crystal that really has none."], "caution": "Some of these results are doubtful; see the notes after them.", "structure": {"cell": {"a": 8.368}, "sites": [["K", "8c", 0.25, 0.25, 0.25], ["Ag", "4a", 0, 0, 0], ["Cu", "4b", 0.5, 0.5, 0.5], ["F", "24e", 0.2702, 0, 0]], "relaxed_in": "r²SCAN", "starting_structure": "a calculated one from the Open Quantum Materials Database"}, "values": {"gap_slope_with_pressure_meV_per_GPa": -25.8, "gap_slope_with_log_volume_eV": 1.71, "least_direct_gap_slope_with_log_volume_eV": 1.63, "log_moment_slope_with_log_volume": 0.71, "hydrostatic_bulk_modulus_GPa": 66.5}, "ground_state": {"method": "r²SCAN", "program": "dft", "energy_above_hull_meV_per_atom": 0, "band_gap_eV": 0.37, "magnetic_order": "antiferromagnetic"}, "notes_on_the_results": {"notes": ["With 1% less and more volume (steps of 0.01 in ln V), and the shape and atoms relaxed, in the same magnetic order, the pressure changes by +0.68 and −0.65 GPa, which is a bulk modulus of 66.5 GPa.", "The r²SCAN gap changes by −17 meV when squeezed and by +17 meV when stretched, so dE/d ln V is 1.71 eV and dE/dP is −25.8 meV per GPa.", "The least direct gap changes by −16 meV when squeezed and by +17 meV when stretched, so its dE/d ln V is 1.63 eV and its dE/dP is −24.6 meV per GPa.", "The integral of the spin density's size, which is 0.17 μB per atom, changes by −0.71% when squeezed and by +0.72% when stretched, so d ln m/d ln V is 0.71.", "Its elastic constants didn't settle whether the structure is mechanically stable, and these results are for it with its symmetry kept.", "The remaining notes are on the crystal's structure and ground state.", "Without a U, the gap in r²SCAN of a compound with moments on an open d shell can be several times too narrow."]}, "run_times": {"this_property": ["r²SCAN relaxation in a fixed cell, 5 runs (20 atoms, 196 k-points, spin-polarised): from 23 s (2 steps) to 40 s (1 step) on 16 vCPUs, summing to 2.7 min.", "r²SCAN single point with band energies, 3 runs (20 atoms, 196 k-points, bands at 22 k-points, spin-polarised): 19 to 33 s each on 16 vCPUs (Intel Xeon), summing to 77 s.", "Together these used 64 vCPU-minutes."]}}